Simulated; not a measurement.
{"formula": "C8H12O2", "space_group": "P2_1", "property": "band gap", "method": {"name": "HSE06, without phonons or spin–orbit coupling, but for the values that name the coupling", "program": "dft", "known_error": "In our tests on crystals of molecules or rare-gas atoms, HSE06's gap was 2 to 4.6 eV narrower than our G₀W₀'s and 3.8 narrower than one measured band gap, though 0.3 above one edge of absorption."}, "notes": ["HSE06's band edges were sought on its k-mesh, at points where the ground state's bands lie at or near their edges, and where its own levels pointed to a narrower gap. So a place that symmetry doesn't fix is usually taken from those bands, and is only rough.", "Coordinates of k are in the reciprocal axes of the conventional cell."], "values": {"band_gap_eV": 4.66, "gap_type": "indirect", "valence_top_at": "near k = (0.5, 0.46, −0.04)", "conduction_bottom_at": "zone-boundary point k = (0.5, 0, 0)", "least_direct_gap_eV": 4.71, "least_direct_gap_at": "near k = (0.5, 0.42, 0)", "band_gap_with_spin_orbit_eV": 4.66}, "structure": {"cell": {"a": 7.528, "b": 6.239, "c": 7.671, "beta": 102.39}, "sites": [["C", "2a", 0.0179, 0, 0.2173], ["C", "2a", 0.0919, 0.0714, 0.7524], ["C", "2a", 0.0941, 0.6368, 0.355], ["C", "2a", 0.1407, 0.8627, 0.311], ["C", "2a", 0.1772, 0.4483, 0.8481], ["C", "2a", 0.2366, 0.2448, 0.7644], ["C", "2a", 0.321, 0.9472, 0.3834], ["C", "2a", 0.4181, 0.1646, 0.8715], ["H", "2a", 0.0646, 0.1604, 0.1936], ["H", "2a", 0.0766, 0.0304, 0.8875], ["H", "2a", 0.0945, 0.6287, 0.4984], ["H", "2a", 0.1359, 0.9255, 0.6947], ["H", "2a", 0.2036, 0.4329, 0.9947], ["H", "2a", 0.2509, 0.2838, 0.6285], ["H", "2a", 0.2603, 0.586, 0.8259], ["H", "2a", 0.3377, 0.4969, 0.3981], ["H", "2a", 0.349, 0.1082, 0.336], ["H", "2a", 0.4065, 0.1285, 1.0083], ["H", "2a", 0.4617, 0.0195, 0.8131], ["H", "2a", 0.5255, 0.284, 0.8791], ["O", "2a", 0.221, 0.4858, 0.3138], ["O", "2a", 0.4368, 0.8539, 0.4946]], "relaxed_in": "r²SCAN+rVV10", "starting_structure": "a measured one from the Crystallography Open Database"}, "ground_state": {"method": "r²SCAN+rVV10", "program": "dft", "energy_above_hull_meV_per_atom": 155, "band_gap_eV": 3.39, "magnetic_order": "none"}, "notes_on_the_results": {"notes": ["Spin–orbit coupling doesn't change the gap in r²SCAN on this structure, and so is taken not to change HSE06's.", "The remaining notes are on the crystal's structure and ground state.", "Its volume ends 10% smaller than in the measured structure from which it began. The calculation leaves out thermal and zero-point expansion."]}, "run_times": {"this_property": ["HSE06 single point with band energies (44 atoms, 18 k-points, bands at 9 k-points): 43 s on 16 vCPUs (Intel Xeon).", "r²SCAN single point (44 atoms, 24 k-points): 15 s on 4 vCPUs (Intel Xeon).", "r²SCAN single point (44 atoms, 120 k-points): 21 s on 16 vCPUs (Intel Xeon).", "r²SCAN single point with band energies, 3 runs (44 atoms, 24 k-points): from 11 s (bands at 38 k-points) to 29 s (bands at 63 k-points) on 16 vCPUs, summing to 66 s.", "r²SCAN+SOC single point with band energies (44 atoms, 24 k-points, with a search for the band edges over many further k-points): 97 s on 16 vCPUs (Intel Xeon).", "Together these used 62 vCPU-minutes.", "Of these, the runs added for a study of the band edges with spin–orbit coupling (methods run: r²SCAN, r²SCAN+SOC) used 50 vCPU-minutes.", "A calculation may also rest on runs that weren't added for it."]}}